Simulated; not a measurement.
{"formula": "C6H5N3OS", "space_group": "P2_1", "property": "refractive index and optical absorption", "method": {"name": "r²SCAN+rVV10 by independent particles, moved to HSE06's gap, without excitons, local fields, phonons or spin–orbit coupling", "program": "dft", "known_error": "In our tests on three crystals of molecules or rare-gas atoms the refractive index was 6 to 9% too high, partly because their relaxed cells are denser than the measured ones."}, "notes": ["Local fields, which are strong in a molecule or a molecular ion, would lower the index most along its bonds, and can halve the birefringence, though they hardly changed a carbonate's.", "The onsets rest on HSE06's gap, which is too narrow in such crystals, and leave out excitons, which lower a real edge and so take back much of that error, or reverse it. In our two tests, that gap lay 0.3 and 0.4 eV above the measured edge of absorption.", "Coordinates of k are in the reciprocal axes of the conventional cell.", "The remaining notes are on the crystal's structure and ground state.", "In a crystal of molecules, the gap in r²SCAN+rVV10 was typically 35 to 45% narrower than by G₀W₀ in our tests."], "structure": {"cell": {"a": 7.762, "b": 3.676, "c": 11.362, "beta": 97.47}, "sites": [["C", "2a", 0.0006, 0, 0.3428], ["C", "2a", 0.181, 0.13, 0.3609], ["C", "2a", 0.204, 0.9296, 0.1514], ["C", "2a", 0.2721, 0.0797, 0.2607], ["C", "2a", 0.4324, 0.8435, 0.6641], ["C", "2a", 0.4627, 0.0837, 0.1347], ["H", "2a", 0.0706, 0.5248, 0.5809], ["H", "2a", 0.3294, 0.9609, 0.7085], ["H", "2a", 0.3788, 0.6406, 0.5997], ["H", "2a", 0.417, 0.6372, 0.901], ["H", "2a", 0.4949, 0.0531, 0.6174], ["O", "2a", 0.2417, 0.2752, 0.4559], ["N", "2a", 0.0854, 0.3584, 0.7516], ["N", "2a", 0.3231, 0.9328, 0.0738], ["N", "2a", 0.4394, 0.1775, 0.2465], ["S", "2a", -0.0077, 0.7845, 0.1234]], "relaxed_in": "r²SCAN+rVV10", "starting_structure": "a measured one from the Crystallography Open Database"}, "values": {"refractive_index_at_long_wavelengths": 1.94, "electronic_permittivity": 3.77, "refractive_index_at_589_nm": 2.05, "refractive_index_at_589_nm_by_polarisation": {"along b": 1.74, "perpendicular to the bc plane": 2.0, "along c": 2.36}, "birefringence_at_long_wavelengths": 0.489, "birefringence_at_589_nm": 0.62, "abbe_number": 10, "onset_of_direct_absorption_at_1_per_μm_eV": 3.53, "onset_above_band_gap_eV": 0.02, "onset_of_direct_absorption_at_10_per_μm_eV": 3.53, "direct_absorption_at_589_nm_per_μm": 0, "efficiency_of_an_ideal_solar_cell_0.5_μm_thick_by_direct_absorption_percent": 1.2}, "ground_state": {"method": "r²SCAN+rVV10", "program": "dft", "energy_above_hull_meV_per_atom": 270, "magnetic_order": "none"}, "notes_on_the_results": {"notes": ["Every transition is moved up by 0.71 eV, which makes the least direct gap 3.53 eV, as in HSE06. The band gap in HSE06 is 3.50 eV, and without phonons nothing is absorbed between the two.", "The transition across r²SCAN+rVV10's least direct gap, at a point near k = (0.01, 0.18, 0.46), is allowed: its Kane energy 2|p|²/m is 1.06 eV, as a mean over polarisations.", "Some polarisation reaches 1 per μm at 3.53 eV, and at 3.73 eV all of them do, a spread of 0.21 eV. The first polarisation lies nearly perpendicular to the ab plane and the last at 3° from a, 89° apart.", "Up to 11 eV, the mean ε₂, smoothed by 0.1 eV, has 7 peaks, of which the lowest in energy and the most prominent are 7.1 at 3.7 eV, 3.1 at 5.1 eV, 3.5 at 6.2 eV and 2.5 at 8.0 eV.", "The remaining notes are on the crystal's structure and ground state.", "Its volume ends 8% smaller than in the measured structure from which it began. The calculation leaves out thermal and zero-point expansion."]}, "run_times": {"this_property": ["HSE06 single point with band energies (32 atoms, 30 k-points, bands at 8 k-points): 25 s on 16 vCPUs (AMD EPYC).", "r²SCAN+rVV10 single point with independent-particle optics (32 atoms, 48 k-points, 24-point k-mesh for the optics, 134 bands, k·p interpolation between the k-points): 20 s on 16 vCPUs (AMD EPYC).", "r²SCAN+rVV10 single point with independent-particle optics (32 atoms, 48 k-points, 1 k-point for the optics, 46 empty bands): 17 s on 16 vCPUs (AMD EPYC).", "Together these used 17 vCPU-minutes."]}}